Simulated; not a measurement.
{"formula": "Sc6SnAs2Te3", "space_group": "C2/m", "property": "optical response and colour of a metal", "method": {"name": "r²SCAN", "program": "dft", "known_error": "In our tests on 21 metals, its reflectance near 633 nm missed the measured one by 4 percentage points in the median, but by 19 to 28 in copper, TiN and AuAl₂, and in an earlier test by 38 in VN."}, "notes": ["The spectrum is that of independent particles, without local fields or spin–orbit coupling. The free electrons' damping isn't calculated, but taken as 0.1 eV. The transitions between bands are smeared by 0.1 eV, and their lifetimes, which would smooth peaks and dips, are left out.", "A reflectance is a flat surface's at normal incidence, and the colour is that of its mirror reflection in daylight. They and ε are means over polarisations. The film is free-standing and has that mean ε, and the sunlight is AM1.5G. The sphere is far smaller than the wavelength, and a value for a range is a mean over photon energy. The dip is the lowest clear local minimum from 390 to 750 nm, and its place is only rough.", "The lowest plasmon is taken as the first energy at which ε₁ rises through zero with an ε₂ under 2, or under 5 if that zero is sharp. The strongest peak of energy loss can lie far higher. Over 8 eV ε₁ often grazes zero, so the plasmon can be many eV wide, and another zero could have counted. Its energy hasn't been tested against measurement."], "structure": {"cell": {"a": 17.795, "b": 4.038, "c": 8.212, "beta": 103.94}, "sites": [["Sc", "4i", 0.1659, 0, 0.1108], ["Sc", "4i", 0.1757, 0, 0.5666], ["Sc", "4i", 0.4904, 0, 0.752], ["Sn", "2a", 0, 0, 0], ["As", "4i", 0.332, 0, 0.6626], ["Te", "2c", 0, 0, 0.5], ["Te", "4i", 0.335, 0, 0.1666]], "relaxed_in": "r²SCAN", "starting_structure": "a calculated one from the Alexandria database"}, "values": {"unscreened_plasma_energy_of_free_electrons_eV": 3.15, "least_unscreened_plasma_energy_over_polarisations_eV": 2.49, "polarisation_of_plasmon_and_onset": "in the direction in which the crystal conducts best", "lowest_plasmon_eV": 16.45, "interband_onset_eV": null, "reflectance_percent": {"450 nm": 36, "550 nm": 35, "633 nm": 37, "650 nm": 38}, "permittivity_at_633_nm": {"ε1": 5.2, "ε2": 11}, "dip_in_reflectance": {"wavelength_nm": 500, "reflectance_percent": 34}, "interband_ε2": {"0.5 eV": 13, "0.75 eV": 6.9, "1 eV": 9.6, "1.25 eV": 12, "1.5 eV": 12, "2 eV": 10, "3 eV": 10, "5 eV": 8.7}, "colour_CIELAB": {"L*": 66, "a*": 3, "b*": 0, "C*": 3}, "sunlight_absorbed_by_an_opaque_piece_percent": 60, "daylight_through_a_10_nm_film_percent": 42, "width_of_hyperbolic_range_eV": 0.0, "absorption_of_a_small_sphere_in_water_um2_per_um3": {"400 to 700 nm": 14, "700 to 1350 nm": 7.2}, "mean_interband_ε2_from_800_to_2500_nm": 10}, "ground_state": {"method": "r²SCAN", "program": "dft", "energy_above_hull_meV_per_atom": 45, "magnetic_order": "none"}, "notes_on_the_results": {"notes": ["The free electrons' plasma energy is 3.15 eV (3.6 along b, 3.3 at 34° from a and 2.5 at 20° from c). The plasmon is given for light polarised in the direction in which the crystal conducts best. That polarisation's ε₁ first rises through zero at 0.95 eV, but with an ε₂ of 9.7 that is too damped to count as a plasmon. The lowest zero that is sharp, or has little loss, is the plasmon at 16.45 eV.", "Up to 8 eV, the mean ε₂ of the transitions between bands has local peaks of 12 at 1.4 eV and 11 at 4.2 eV. For light polarised in the direction in which the crystal conducts best, the ε₂ of the transitions between bands is already over 1 at 0.3 eV, the lowest energy that is looked at, so no onset is given. A clear window, in which it stays under 1 just above the plasmon, is looked for only where the plasmon lies under 5 eV.", "At 633 nm, depending on the polarisation, the reflectance runs from 35 to 40%, a contrast of 6 points by the unrounded values.", "The absorption of a small sphere of it in water has no strong, clear peak between 0.5 and 5 eV, but rises to 55 μm² per μm³ by 5 eV. The sphere's plasmon needs ε₁ near −3.5 and a small ε₂.", "From 4.82 eV to 5.98 eV, ε₁ is negative for one polarisation and positive for another, and that is the widest of several such stretches. But to count as hyperbolic it has to be larger in size than ε₂ in both, and no such range is 0.05 eV wide. Within that stretch it comes nearest at 5.84 eV, where ε is −0.49 + 5.8i at 47° from c and 0.58 + 6.9i at 34° from a."]}, "run_times": {"this_property": ["r²SCAN single point with independent-particle optics (12 atoms, 240 k-points, 120-point k-mesh for the optics, 191 bands, k·p interpolation between the k-points): 54 s on 16 vCPUs (AMD EPYC)."]}}